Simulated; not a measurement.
{"formula": "Mg2NiI6", "space_group": "P-31m", "property": "band gap", "method": {"name": "HSE06, without phonons or spin–orbit coupling, but for the values that name the coupling", "program": "dft", "known_error": "In our tests on 44 magnetic insulators of 3d metals, HSE06 missed the measured gap, mostly an edge of absorption, by 0.7 eV on average, and was usually too wide."}, "notes": ["Whether the gap is direct is judged in the zone of the magnetic cell, which is twice as large as the crystal's primitive cell and folds its bands.", "Excitations within a partly filled d shell can absorb light far below this gap.", "That is with the moments along c, and is only an estimate, since a magnet's band edges may be other states in the two methods.", "The remaining notes are on the crystal's structure and ground state.", "r²SCAN+U+rVV10 can choose the wrong magnetic order, or give one to a crystal that really has none."], "caution": "The crystal's structure or ground state is in some doubt; see the notes after the results.", "structure": {"cell": {"a": 7.081, "c": 6.83}, "sites": [["Mg", "2c", "1/3", "2/3", 0], ["Ni", "1a", 0, 0, 0], ["I", "6k", 0.321, 0, 0.2384]], "relaxed_in": "r²SCAN+U+rVV10 (U = 2.4 eV on Ni)", "starting_structure": "a calculated one from the Alexandria database"}, "values": {"band_gap_eV": 2.87, "gap_type": "indirect, but nearly direct", "least_direct_gap_eV": 2.9, "band_gap_with_spin_orbit_eV": 2.55, "sizes_of_the_largest_moments_within_atomic_spheres_μB": {"Ni": 1.57}}, "ground_state": {"method": "r²SCAN+U+rVV10", "program": "dft", "energy_above_hull_meV_per_atom": 12, "band_gap_eV": 2.11, "band_gap_with_spin_orbit_eV": 1.8, "magnetic_order": "antiferromagnetic"}, "notes_on_the_results": {"notes": ["The gap with spin–orbit coupling is HSE06's, less the 0.32 eV that the coupling takes from the gap in r²SCAN+U+rVV10 on this structure.", "The remaining notes are on the crystal's structure and ground state.", "The ground state's band edges weren't searched for again with spin–orbit coupling, so its gap with that may be too wide."]}, "run_times": {"this_property": ["HSE06 single point with band energies (18 atoms, 18 k-points, bands at 5 k-points, spin-polarised): 48 s on 32 vCPUs (AMD EPYC)."]}}